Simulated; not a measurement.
{"formula": "PaAsS4", "space_group": "C2", "property": "band gap", "method": {"name": "HSE06, without phonons or spin–orbit coupling, but for the values that name the coupling", "program": "dft", "known_error": "In our three tests on gaps that end in an empty f level, HSE06 without spin–orbit coupling lay 0 to 1.1 eV above the measured optical gap."}, "notes": ["HSE06's band edges were sought on its k-mesh, at points where the ground state's bands lie at or near their edges, and where its own levels pointed to a narrower gap. So a place that symmetry doesn't fix is usually taken from those bands, and is only rough.", "The change that spin–orbit coupling makes to the gap is from HSE06 made self-consistent with it.", "Coordinates of k are in the reciprocal axes of the conventional cell.", "The remaining notes are on the crystal's structure and ground state.", "Few compounds of Pa have been made, so a missing competing phase is likelier than usual."], "values": {"band_gap_eV": 2.08, "gap_type": "indirect", "valence_top_at": "near k = (0, 0.37, 0)", "conduction_bottom_at": "zone-boundary point k = (0.5, 0.5, −0.5)", "least_direct_gap_eV": 2.22, "least_direct_gap_at": "near k = (0, 0.43, 0)", "band_gap_with_spin_orbit_eV": 1.98, "least_direct_gap_with_spin_orbit_eV": 2.05}, "structure": {"cell": {"a": 13.15, "b": 4.02, "c": 6.603, "beta": 119.61}, "sites": [["Pa", "2a", 0, 0, 0], ["As", "2b", 0, 0.6072, 0.5], ["S", "4c", 0.1193, 0.5132, 0.9502], ["S", "4c", 0.1223, 0.9706, 0.4562]], "relaxed_in": "r²SCAN+rVV10", "starting_structure": "a calculated one from the Alexandria database"}, "ground_state": {"method": "r²SCAN+rVV10", "program": "dft", "energy_above_hull_meV_per_atom": 81, "band_gap_eV": 1.41, "band_gap_with_spin_orbit_eV": 1.27, "magnetic_order": "none"}, "run_times": {"this_property": ["HSE06 single point with band energies, 2 runs (6 atoms): 24 s (36 k-points, bands at 5 k-points) and 1.7 min (108 k-points, bands at 7 k-points) on 16 vCPUs.", "HSE06+SOC single point with band energies (6 atoms, 36 k-points, bands at 5 k-points): 89 s on 16 vCPUs (AMD EPYC).", "Together these used 57 vCPU-minutes."]}}